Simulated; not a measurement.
{"formula": "NbPd14Sb", "space_group": "P4/mmm", "property": "relaxed structure and formation energy", "method": {"name": "r²SCAN", "program": "dft", "known_error": "On alloys and other crystals with few anions or none in our tests, it missed measured formation enthalpies by 0.05 eV per atom and volumes by 1.5% on average. Its competing phases and elements may have used any of our builds. Put on one zero, their energies agreed within 0.13 meV per atom in nine of ten, but about one magnetic run in fifty ended in another state."}, "notes": ["A learned potential took the relaxation's first steps, and DFT finished it. No distortion of lower symmetry was looked for, except any that an order of spins or orbitals brings, so the crystal may be unstable against one.", "The values with spin–orbit coupling rest on a further run, with no atom moved. All the others leave it out.", "The hull is built from a list of measured and predicted phases of these elements, in the same method. Most of those were relaxed by a learned potential and then loosely by DFT, which in a few left the potential's cell as it was.", "In our tests the cohesive energies of 22 transition metals missed by 0.4 eV per atom on average, and a compound carries its elements' errors in proportion.", "The states at the Fermi level are averaged over about 0.1 eV.", "A label such as Pd1 counts that element's sites, in the structure's order.", "The formation energy is relative to bcc Nb, fcc Pd (ferromagnetic in r²SCAN, unlike the real metal; the moments lower that metal by about 10 meV per Pd atom) and rhombohedral Sb.", "Our list of phases has no other structure of this formula, so none was compared."], "structure": {"cell": {"a": 5.62, "c": 7.759}, "sites": [["Nb", "1a", 0, 0, 0], ["Pd", "1b", 0, 0, 0.5], ["Pd", "1d", 0.5, 0.5, 0.5], ["Pd", "2e", 0, 0.5, 0.5], ["Pd", "2f", 0, 0.5, 0], ["Pd", "8r", 0.247, 0.247, 0.2462], ["Sb", "1c", 0.5, 0.5, 0]], "relaxed_in": "r²SCAN", "before_relaxation": {"source": "a calculated one from the Alexandria database", "space_group": "P4/mmm", "cell": {"a": 5.697, "c": 7.767}, "sites": [["Nb", "1a", 0, 0, 0], ["Pd", "1b", 0, 0, 0.5], ["Pd", "1d", 0.5, 0.5, 0.5], ["Pd", "2e", 0, 0.5, 0.5], ["Pd", "2f", 0, 0.5, 0], ["Pd", "8r", 0.247, 0.247, 0.2465], ["Sb", "1c", 0.5, 0.5, 0]]}}, "values": {"formation_energy_eV_per_atom": -0.237, "energy_above_hull_meV_per_atom": 51, "cohesive_energy_eV_per_atom": 4.39, "band_gap_eV": 0.0, "states_at_fermi_level_per_eV_per_atom": 0.77, "unenhanced_sommerfeld_coefficient_mJ_per_K2_per_mol_of_atoms": 1.82, "density_g_per_cm3": 11.55, "volume_Å3_per_atom": 15.31, "magnetic_order": "none", "formation_energy_with_spin_orbit_eV_per_atom": -0.234, "band_gap_with_spin_orbit_eV": 0.0, "states_at_fermi_level_with_spin_orbit_per_eV_per_atom": 0.78, "dimensions_of_bonding": 3, "is_polar": false, "nearest_neighbours_Å": {"Nb–Pd": 2.74, "Pd–Pd": 2.76, "Pd–Sb": 2.77}, "neighbours": {"Nb": "12 Pd (8 at 2.74 and 4 at 2.81 Å) [cuboctahedron]", "Pd1, Pd2 and Pd3": "12 Pd at 2.78 to 2.81 Å [cuboctahedron]", "Pd4": "8 Pd at 2.76 Å, 2 Nb at 2.81 Å and 2 Sb at 2.81 Å [cuboctahedron]", "Pd5": "1 Nb at 2.74 Å, 10 Pd at 2.76 to 2.84 Å and 1 Sb at 2.77 Å [cuboctahedron]", "Sb": "12 Pd (8 at 2.77 and 4 at 2.81 Å) [cuboctahedron]"}, "shortest_distances_of_other_pairs_Å": {"Nb–Sb": 3.97}, "lowest_mixture_of_other_formulas": [{"formula": "NbPd8", "space_group": "I4/mmm", "share_of_atoms": 0.562, "formation_energy_eV_per_atom": -0.299, "structure_is_from": "OQMD"}, {"formula": "Pd13Sb2", "space_group": "P-1", "share_of_atoms": 0.312, "formation_energy_eV_per_atom": -0.256, "structure_is_by_analogy": true}, {"formula": "Pd5Sb", "space_group": "C2/m", "share_of_atoms": 0.125, "formation_energy_eV_per_atom": -0.315, "structure_is_by_analogy": true}], "energy_above_that_mixture_meV_per_atom": 51}, "notes_on_the_results": {"notes": ["No lower state came from starting with parallel or opposed spins."]}, "run_times": {"relaxation_and_ground_state": ["The learned potential PET-MAD, first guess at the structure, which DFT may not use (16 atoms): 9 s on 4 vCPUs (AMD EPYC).", "r²SCAN single point, 9 runs (16 atoms): from 16 s (150 k-points, light settings) to 34 s (150 k-points, spin-polarised, light settings) on 4 vCPUs (Intel Xeon), summing to 4.2 min.", "r²SCAN single point, 3 runs: from 12 s (16 atoms, 150 k-points, spin-polarised, light settings) to 32 s (32 atoms, 100 k-points, spin-polarised, light settings) on 16 vCPUs, summing to 71 s.", "r²SCAN relaxation (16 atoms, 150 k-points, 4 steps): 13 s on 16 vCPUs (Intel Xeon).", "r²SCAN single point with band energies (16 atoms, 245 k-points, bands at 100 k-points): 18 s on 16 vCPUs (Intel Xeon).", "r²SCAN single point with density of states (16 atoms, 72 k-points, 576-point k-mesh for the density of states): 26 s on 16 vCPUs (Intel Xeon).", "r²SCAN+SOC single point with density of states (16 atoms, 72 k-points, 576-point k-mesh for the density of states): 46 s on 16 vCPUs (Intel Xeon).", "Together these used 64 vCPU-minutes."]}}